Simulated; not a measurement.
{"formula": "Rb3AuO", "space_group": "Pm-3m", "property": "dielectric response", "method": {"name": "r²SCAN perturbation theory for the field, and r²SCAN+rVV10 finite displacements for the vibrations, at 0 K", "program": "dft", "known_error": "In our tests against measurements, in r²SCAN, electronic permittivities were typically 5% off (81 crystals)."}, "notes": ["The remaining notes are on the crystal's structure and ground state.", "A real form can lie above another if it is made at high pressure or temperature. DFT can also misrank two forms, as r²SCAN puts rutile above anatase, and hcp Co above bcc.", "The ground state's two gaps alone don't show whether spin–orbit coupling has inverted the bands."], "caution": "Some of these results are doubtful; see the notes after them.", "values": {"static_permittivity": null, "electronic_permittivity": null, "ionic_permittivity": null, "refractive_index": null, "principal_refractive_indices": null, "birefringence": null, "reflectance_below_the_gap": null, "electronic_polarisability_Å3_per_formula_unit": null, "static_permittivity_tensor": null, "electronic_permittivity_tensor": null, "born_charges_e": null, "infrared_active_frequencies_cm-1": null, "permittivity_that_each_adds": null, "other_optical_frequencies_cm-1": null, "highest_polar_longitudinal_frequency_cm-1": null}, "structure": {"cell": {"a": 5.45}, "sites": [["Rb", "3c", 0, 0.5, 0.5], ["Au", "1a", 0, 0, 0], ["O", "1b", 0.5, 0.5, 0.5]], "relaxed_in": "r²SCAN+rVV10", "starting_structure": "a measured one from the Crystallography Open Database"}, "ground_state": {"method": "r²SCAN+rVV10", "program": "dft", "energy_above_hull_meV_per_atom": 35, "magnetic_order": "none"}, "notes_on_the_results": {"notes": ["The numbers that follow are only as calculated, and are too unsure to count as results. In r²SCAN+rVV10 the least direct gap is only 0.28 eV, under our limit of 0.3 eV, below which the response to a field may not be converged.", "Electronic permittivity ε∞, with the ions held: 4.98. Well below the gap and above the vibrations, the mean gives a refractive index of 2.231. The least direct gap is only 0.28 eV in r²SCAN+rVV10, whose gaps are usually too narrow, so the electronic permittivity and the figures that grow with it may be too large. In our tests r²SCAN's ε∞ was 7% above measurement in GaAs, but 29% in Cu₂O, whose band edge has d states.", "Born charges in e, as means over directions: Rb +1.20, Au −0.97, O −2.63.", "Static permittivity, with the ions free and the cell held: 20.3. Of the 15.3 that the ions add to the mean permittivity, 7.94 comes from the vibration at 60 cm⁻¹ (kinetic energy 78% Rb and 21% O), 4.60 from that at 37 cm⁻¹ (57% Au and 43% Rb) and 2.80 from that at 201 cm⁻¹ (75% O and 25% Rb). The polar vibrations' mean frequency, weighted by what each adds and taken over inverse squares, is 53 cm⁻¹.", "Optical vibrations at Γ, without the longitudinal shift, in cm⁻¹: 24 (×3), 37* (×3), 60* (×3), 201* (×3). Those marked * are infrared-active. The lowest optical vibration's kinetic energy is 100% Rb, and the highest one's 75% O and 25% Rb. With the field that a long polar wave brings, the highest frequency in any direction is 257 cm⁻¹, and that vibration's kinetic energy is 87% O and 13% Rb.", "Spin–orbit coupling may invert the bands, and these values, which leave it out, could then be far off.", "The remaining notes are on the crystal's structure and ground state.", "Another structure of this formula, one built by analogy with a form of Rb₃OCl, in space group Pnma, lies 27 meV per atom below the crystal.", "In r²SCAN+rVV10, a gap as narrow as this crystal's is often half the real one, or less."]}, "run_times": {"this_property": ["r²SCAN+rVV10 finite-difference Γ-point phonons with their ground state, 2 runs (5 atoms): 14 s (256 k-points) and 37 s (11×11×11 k-mesh) on 16 vCPUs (AMD EPYC).", "r²SCAN DFPT permittivity and Born charges with their ground state (5 atoms, 256 k-points, 14×14×14 k-mesh for the density and further k-points of its own for the field's response): 91 s on 4 vCPUs (AMD EPYC).", "Together these used 20 vCPU-minutes."]}}